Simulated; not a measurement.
{"formula": "Sc2PdIn8", "space_group": "P4/mmm", "property": "electric field gradients and quadrupole couplings", "method": {"name": "r²SCAN", "program": "our DFT code", "known_error": "In our tests on 74 crystals, 83 quadrupole couplings of various elements lay typically 10% from the measured ones, and within 25% four times in five, though small ones can be far off."}, "notes": ["The gradients are for atoms at rest. Vzz is the tensor's principal value of largest size. A coupling is the size of eQVzz/h, for the isotope's tabulated quadrupole moment Q (Stone, IAEA, INDC(NDS)-0833, 2021). A site's number counts its element's sites in the structure's order.", "Spin–orbit coupling is left out, which can move the gradients at and beside In. In our tests it moved some heavy elements' by next to nothing, and Bi's in Bi₂Se₃ by over half.", "The gradient at Pd is what is left of large parts that cancel. In our repeats of gradients over 0.3 × 10²¹ V/m² that passed our other checks, our DFT code's and VASP's sizes differed by over a quarter at 3 of 36 sites of Pd and 12 of 55 of Pt."], "caution": "Some of these results are doubtful; see the notes after them.", "values": {"sites": {"Sc": {"Vzz_1e21_V_per_m2": -0.25, "asymmetry": 0.0, "isotope": "45Sc", "quadrupole_coupling_size_MHz": 1.32, "highest_NQR_line_MHz": 0.284}, "Pd": {"Vzz_1e21_V_per_m2": 0.68, "asymmetry": 0.0, "isotope": "105Pd", "quadrupole_coupling_size_MHz": 10.9, "highest_NQR_line_MHz": 3.26}, "In1": {"Vzz_1e21_V_per_m2": 11.7, "asymmetry": 0.15, "Vzz_axis": "at right angles to c", "isotope": "115In", "quadrupole_coupling_size_MHz": 219, "highest_NQR_line_MHz": 36.4}, "In2": {"Vzz_1e21_V_per_m2": 7.8, "asymmetry": 0.0, "Vzz_axis": "along c", "isotope": "115In", "quadrupole_coupling_size_MHz": 146, "highest_NQR_line_MHz": 24.3}, "In3": {"Vzz_1e21_V_per_m2": 14.3, "asymmetry": 0.42, "Vzz_axis": "at right angles to c", "isotope": "115In", "quadrupole_coupling_size_MHz": 267, "highest_NQR_line_MHz": 43.9}}}, "structure": {"cell": {"a": 4.566, "c": 11.81}, "sites": [["Sc", "2g", 0, 0, 0.314], ["Pd", "1a", 0, 0, 0], ["In", "2e", 0, 0.5, 0.5], ["In", "2h", 0.5, 0.5, 0.3105], ["In", "4i", 0, 0.5, 0.1307]], "relaxed_in": "r²SCAN", "starting_structure": "a calculated one from the Alexandria database"}, "ground_state": {"method": "r²SCAN", "program": "our DFT code", "energy_above_hull_meV_per_atom": 8, "magnetic_order": "none"}, "notes_on_the_results": {"notes": ["By Löwdin's projections, In1's p orbital along the axis of Vzz holds 0.57 electrons, and the two across it 0.77 each on average; In2's p orbital along the axis of Vzz holds 0.63 electrons, and the two across it 0.77 each on average; In3's p orbital along the axis of Vzz holds 0.56 electrons, and the two across it 0.76 each on average. These counts move charge from anions to cations, so they compare only between sites with like neighbours, and to about 0.03 electron. In our tests such counts followed large changes of a gradient, but not always those of about 10%.", "At Sc and Pd, a coarser mesh of k-points may change the gradient by up to a quarter, or by 0.04 × 10²¹ V/m² where it is small."]}, "run_times": {"this_property": ["Our DFT code, r²SCAN single point with electric field gradients (11 atoms, 768 k-points): 13 s on 16 vCPUs (AMD EPYC).", "Our DFT code, r²SCAN single point with electric field gradients (11 atoms, 384 k-points): 23 s on 4 vCPUs (AMD EPYC).", "Our DFT code, r²SCAN single point (11 atoms, 384 k-points): 29 s on 4 vCPUs (AMD EPYC).", "Together these used 6.9 vCPU-minutes."]}}